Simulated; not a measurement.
{"material": "amorphous Si₆₁B₃₂Zn₇ oxide", "nominal_atomic_percent": {"B": 11.55, "O": 63.9, "Si": 22.02, "Zn": 2.53}, "how_its_cells_were_made": "The learned potential PET-MAD-S 1.6 cooled 6 melts of about 101 atoms (starting temperature 4000 to 4500 K) at 110 to 120 K/ps, with its pressure corrected to DFT's, to 45% of their starting temperature, and then to 300 K in a few ps. VASP, in r²SCAN+rVV10 without spin, then relaxed each glass's atoms and volume at 0 K. Springs kept the hot anions from pairing. So fast a quench leaves more disorder than a real glass has, and the composition may really crystallise or unmix.", "cell": "Number 2 of 6. One cell's values scatter about the glass's.", "atoms_in_the_cell": {"B": 12, "O": 65, "Si": 22, "Zn": 3}, "structure": {"method": "A learned potential's quench, last relaxed in r²SCAN+rVV10 by our DFT code.", "cubic_cell_side_angstrom": 11.284, "positions_angstrom": {"B": [[8.6, 10.77, 4.03], [7.73, 11.05, 1.72], [3.53, 0.95, 6.51], [10.26, 8.41, 11.01], [7.14, 4.94, 8.55], [3.13, 1.59, 2.4], [10.1, 10.6, 0.87], [2.29, 9.53, 3.25], [1.09, 5.08, 10.69], [4.85, 6.22, 8.37], [6.25, 0.3, 11.11], [0.91, 8.53, 4.96]], "O": [[1.06, 9.2, 3.77], [7.92, 5.48, 9.62], [9.11, 2.5, 9.44], [8.78, 3.46, 0.7], [0.07, 11.12, 0.84], [1.37, 3.3, 5.4], [1.12, 5.19, 7.56], [7.37, 1.26, 7.84], [8.9, 6.94, 4.28], [9.47, 2.34, 6.76], [3.46, 9.3, 3.93], [9.0, 0.17, 1.11], [4.78, 3.82, 0.86], [10.97, 8.09, 5.3], [8.66, 4.65, 3.07], [6.6, 10.86, 1.03], [8.77, 0.32, 5.09], [9.49, 7.28, 10.73], [6.92, 5.3, 1.2], [2.75, 1.92, 3.66], [1.73, 7.7, 8.5], [8.82, 10.34, 8.27], [9.26, 9.58, 3.87], [3.65, 4.28, 4.46], [9.76, 9.29, 0.65], [7.7, 11.1, 3.07], [2.4, 10.71, 10.83], [8.57, 8.68, 6.2], [10.55, 2.1, 4.43], [2.32, 10.06, 2.01], [0.13, 8.68, 10.36], [4.78, 5.79, 2.66], [6.75, 2.97, 2.37], [3.64, 5.9, 7.87], [0.11, 4.37, 10.07], [4.67, 0.26, 6.76], [3.66, 2.25, 6.12], [6.85, 7.73, 10.88], [8.02, 7.82, 8.57], [10.47, 4.77, 4.87], [2.14, 5.61, 9.99], [1.96, 8.27, 5.78], [6.28, 10.07, 8.04], [3.98, 6.87, 4.86], [4.96, 0.1, 10.59], [2.17, 1.27, 1.48], [11.06, 0.27, 6.35], [5.03, 7.41, 9.03], [4.38, 8.9, 11.07], [0.88, 10.28, 8.36], [1.1, 5.29, 0.76], [3.74, 10.0, 8.73], [4.49, 8.92, 6.41], [0.84, 1.7, 8.37], [6.37, 1.77, 0.15], [7.68, 3.93, 7.82], [4.46, 1.55, 2.08], [5.9, 5.35, 8.22], [7.36, 0.08, 10.15], [10.83, 6.19, 2.68], [2.17, 6.02, 3.09], [0.66, 3.84, 2.93], [10.5, 8.31, 7.97], [4.73, 6.32, 0.1], [2.33, 0.32, 6.62]], "Si": [[0.09, 3.49, 4.42], [1.7, 11.1, 0.95], [8.41, 2.49, 7.98], [2.1, 6.11, 8.42], [5.24, 7.63, 10.61], [3.87, 10.26, 10.32], [8.05, 7.11, 10.0], [0.95, 0.37, 7.49], [9.44, 8.34, 4.89], [5.29, 5.32, 1.21], [0.89, 5.34, 2.33], [5.56, 2.48, 1.37], [0.55, 8.76, 8.76], [3.62, 5.74, 3.77], [7.82, 4.09, 1.84], [8.99, 8.81, 7.74], [9.97, 1.24, 5.67], [3.51, 8.35, 5.27], [9.71, 5.66, 3.74], [7.41, 11.09, 8.55], [2.88, 2.95, 4.91], [4.76, 10.1, 7.49]], "Zn": [[9.57, 4.2, 10.4], [8.41, 1.7, 11.08], [0.79, 3.51, 8.22]]}}, "density": {"method": "The volume that VASP's r²SCAN+rVV10 gave after the learned potential's quench.", "known_error": "It was 4% from the measured density (root mean square) in 45 oxide glasses and dense films.", "g_per_cm3": 2.29}, "thermal_conductivity": {"method": "Calculated by the harmonic theory of Allen and Feldman, in r²SCAN+rVV10 without spin, by our plane-wave PAW DFT code. That relaxed the cell's atoms again at its volume, to 0.003 eV/Å, and found its force constants by perturbation theory, at 500 eV and Γ. They were interpolated to 4×4×4 wavevectors, with the long-ranged forces of the Born charges. A mode's diffusivity sums its couplings to the others by the heat flux, and we gave that sum's delta function a Gaussian's standard deviation of 1.6 meV, which is four spacings of the lower half of the modes. The modes have Bose–Einstein statistics, and the structure is frozen at every temperature. Anharmonicity, the long free paths of sound waves, any electrons' heat and a film's interfaces are left out.", "known_error": "It usually reads low, and it failed its check on films. For about 55 bulk oxide glasses at room temperature, it gave a median 0.8 of the measured value, and 0.65 to 1.1 for eight in ten. About a quarter of those were measured as diffusivities, which we multiplied by our own heat capacities. For 19 oxide and nitride films the median was 0.8 too, but that range was 0.5 to 1.6, and it predicted the changes between one laboratory's films no better than assuming none. In–Zn and In–Ga–Zn oxides read 0.45 to 0.75, and no oxide of Hf or Zr could be checked. Other temperatures are nearly unchecked, and the cold values can be much lower still, as Si₃N₄'s was at 100 K.", "at_300_k_w_per_m_k": 0.764, "along_x_y_and_z_at_300_k_w_per_m_k": [0.778, 0.823, 0.691], "by_temperature_w_per_m_k": {"100 K": 0.385, "150 K": 0.526, "200 K": 0.628, "250 K": 0.705, "300 K": 0.764, "400 K": 0.848, "500 K": 0.903, "600 K": 0.94}}, "dielectric_response": {"method": "Perturbation theory in r²SCAN+rVV10 by our DFT code, on a shifted 2×2×2 mesh, with the ions' part from the harmonic modes at Γ. One soft mode can dominate that part in a cell.", "known_error": "These weren't themselves checked against measurements. In 356 oxide cells both constants were a median 2% above those of a method in VASP, whose static constant erred by about 25% against measured oxides. That one was 1.6 to 1.8 times too high for five of nine films with much La or Zr, and only 0.4 to 0.6 of the four highest measured constants, those of Nb₂O₅, SrTa₂O₆, LaLuO₃ and a bismuth borate.", "electronic_dielectric_constant": 2.21, "static_dielectric_constant": 3.99, "mean_born_charges_e": {"B": 2.26, "O": -1.59, "Si": 3.21, "Zn": 1.93}}, "run_times": ["r²SCAN+rVV10 relaxation, perturbation theory with a field and Allen–Feldman sums in our DFT code (102 atoms): 389 s on 16 vCPUs (AMD EPYC)."]}